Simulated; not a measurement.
{"formula": "Rb2Np(PO4)2", "space_group": "P-3", "property": "band gap", "method": {"name": "HSE06, without phonons or spin–orbit coupling", "program": "dft", "known_error": "We have no test on such magnets, and in our tests on four magnetic dioxides of actinides HSE06 missed the measured gap by 0.3 eV on average."}, "notes": ["Whether the gap is direct is judged in the zone of the magnetic cell, which is twice as large as the crystal's primitive cell and folds its bands.", "Spin–orbit coupling, which is left out, splits a partly filled f shell, and may change this gap markedly.", "The remaining notes are on the crystal's structure and ground state.", "A partly filled 5f shell has several states in r²SCAN, and a calculation can end in one that is up to 0.1 eV per atom above the lowest, with another gap and another ranking of the magnetic orders.", "The ground state's moments on neptunium are the spins alone, without the orbital moments that spin–orbit coupling brings. The real moments on neptunium, and their order, may be quite different, or they may vanish.", "r²SCAN puts the filled 5f levels of neptunium too high and the empty ones too low, so the real gap may be much wider than r²SCAN's, as it was by 1.5 to 2 eV in our tests of three dioxides.", "r²SCAN can choose the wrong magnetic order, or give one to a crystal that really has none."], "caution": "The crystal's structure or ground state is in some doubt; see the notes after the results.", "values": {"band_gap_eV": 4.03, "gap_type": "direct", "least_direct_gap_eV": 4.03, "band_gap_with_spin_orbit_eV": null}, "structure": {"cell": {"a": 5.327, "c": 9.593}, "sites": [["Rb", "2d", "1/3", "2/3", 0.3543], ["Np", "1a", 0, 0, 0], ["P", "2d", "1/3", "2/3", 0.8044], ["O", "2d", "1/3", "2/3", 0.6467], ["O", "6g", 0.0866, 0.3733, 0.8608]], "relaxed_in": "r²SCAN", "starting_structure": "a guess, made by putting other elements into another crystal's structure, and relaxing or resizing it with learned potentials"}, "ground_state": {"method": "r²SCAN", "program": "dft", "energy_above_hull_meV_per_atom": 0, "band_gap_eV": 2.0, "band_gap_with_spin_orbit_eV": 1.87, "magnetic_order": "antiferromagnetic", "kind_of_order_is_decided_in_this_method": false}, "notes_on_the_results": {"notes": ["HSE06 with spin–orbit coupling isn't set up here for magnets. The change that the coupling makes in r²SCAN would leave a gap of 3.89 eV, but what it does to this partly filled shell there needn't hold in HSE06.", "The remaining notes are on the crystal's structure and ground state.", "The magnetic order is undecided, since the states that were compared may fill their orbitals differently."]}, "run_times": {"this_property": ["HSE06 single point with band energies, 2 runs (26 atoms, 16 k-points, bands at 4 k-points, spin-polarised): 12 to 22 min each on 16 vCPUs (AMD EPYC).", "PBEsol+U single point, with its SCF unconverged (26 atoms, 6 k-points, spin-polarised): 38 s on 4 vCPUs (AMD EPYC).", "PBEsol+U single point, 2 runs (26 atoms, 6 k-points, spin-polarised): 9 s to 1.7 min each on 4 vCPUs (AMD EPYC).", "PBEsol+U search for the lowest filling of the orbitals (26 atoms, 6 k-points, spin-polarised, light settings): 1.9 min on 4 vCPUs (AMD EPYC).", "Together these used 9.3 vCPU-hours."]}}